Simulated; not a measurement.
{"formula": "NaReNiP2", "space_group": "I-4m2", "property": "relaxed structure and formation energy", "method": {"name": "r²SCAN", "program": "our DFT code", "known_error": "On compounds other than oxides and halides in our tests, it missed measured formation enthalpies by 0.06 eV per atom and volumes by 1.6% on average. Its competing phases and elements may have used any of our builds. Put on one zero, their energies agreed within 0.13 meV per atom in nine of ten, but about one magnetic run in fifty ended in another state."}, "notes": ["A learned potential took the relaxation's first steps, and DFT finished it. No distortion of lower symmetry was looked for, except any that an order of spins or orbitals brings, so the crystal may be unstable against one.", "The values with spin–orbit coupling rest on a further run, with no atom moved. All the others leave it out. In our tests on six compounds, our DFT code and VASP differed by 0.01 eV per atom on average in the coupling's effect on the formation energy.", "The hull is built from a list of measured and predicted phases of these elements, in the same method. Most of those were relaxed by a learned potential and then loosely by DFT, which in a few left the potential's cell as it was.", "In our tests the cohesive energies of 22 transition metals missed by 0.4 eV per atom on average, and a compound carries its elements' errors in proportion.", "The states at the Fermi level are averaged over about 0.1 eV.", "Our list of phases has no other structure of this formula, so none was compared."], "structure": {"cell": {"a": 3.807, "c": 12.025}, "sites": [["Na", "2a", 0, 0, 0], ["Re", "2c", 0, 0.5, 0.25], ["Ni", "2d", 0, 0.5, 0.75], ["P", "4e", 0, 0, 0.3567]], "relaxed_in": "r²SCAN", "before_relaxation": {"source": "a calculated one from the Alexandria database", "space_group": "I-4m2", "cell": {"a": 3.839, "c": 12.004}, "sites": [["Na", "2a", 0, 0, 0], ["Re", "2c", 0, 0.5, 0.25], ["Ni", "2d", 0, 0.5, 0.75], ["P", "4e", 0, 0, 0.3581]]}}, "values": {"formation_energy_eV_per_atom": -0.501, "energy_above_hull_meV_per_atom": 0, "cohesive_energy_eV_per_atom": 4.51, "band_gap_eV": 0.0, "states_at_fermi_level_per_eV_per_atom": 0.27, "unenhanced_sommerfeld_coefficient_mJ_per_K2_per_mol_of_atoms": 0.63, "density_g_per_cm3": 6.29, "volume_Å3_per_atom": 17.42, "magnetic_order": "none", "formation_energy_with_spin_orbit_eV_per_atom": -0.484, "band_gap_with_spin_orbit_eV": 0.0, "states_at_fermi_level_with_spin_orbit_per_eV_per_atom": 0.28, "dimensions_of_bonding": 3, "is_polar": false, "nearest_neighbours_Å": {"Ni–P": 2.3, "Re–P": 2.3, "Na–P": 3.2}, "neighbours": {"Na": "8 P at 3.20 Å [NaP₈ cube]", "Re": "4 P at 2.30 Å and 4 Ni at 2.69 Å [ReP₄ tetrahedron]", "Ni": "4 P at 2.30 Å and 4 Re at 2.69 Å [NiP₄ tetrahedron]", "P": "2 Re at 2.30 Å, 2 Ni at 2.30 Å and 4 Na at 3.20 Å"}, "shortest_distances_of_other_pairs_Å": {"Na–Re": 3.56, "Na–Ni": 3.56, "Na–Na": 3.81, "Re–Re": 3.81, "Ni–Ni": 3.81}, "lowest_mixture_of_other_formulas": [{"formula": "NaNi2P2", "space_group": "I4/mmm", "share_of_atoms": 0.5, "formation_energy_eV_per_atom": -0.578, "structure_is_by_analogy": true}, {"formula": "NaReP2", "space_group": "P6_3/mmc", "share_of_atoms": 0.229, "formation_energy_eV_per_atom": -0.489, "structure_is_from": "our own calculations"}, {"formula": "Re2P", "space_group": "Pnma", "share_of_atoms": 0.214, "formation_energy_eV_per_atom": -0.307, "structure_is_from": "the Materials Project"}, {"formula": "Na3P", "space_group": "P6_3/mmc", "share_of_atoms": 0.057, "formation_energy_eV_per_atom": -0.469, "structure_is_from": "the Materials Project"}], "energy_above_that_mixture_meV_per_atom": -8}, "notes_on_the_results": {"notes": ["Through its 8 P, Na shares faces with 4 Na, edges with 4 Na, 4 Re and 4 Ni, and corners with 8 Re and 8 Ni. Through its 4 P, Re shares edges with 4 Na and 4 Ni, and corners with 8 Na and 4 Re (Re–P–Re 112°). Through its 4 P, Ni shares edges with 4 Na and 4 Re, and corners with 8 Na and 4 Ni (Ni–P–Ni 112°).", "The formation energy is relative to bcc Na, hcp Re, ferromagnetic fcc Ni and black P (measured enthalpies usually start from red P or else from white P, which lies higher).", "No lower state came from starting with parallel or opposed spins.", "Its electrons could fill whole bands, but these overlap the next by at least 1.32 eV."]}, "run_times": {"relaxation_and_ground_state": ["The learned potential PET-OMat, first guess at the structure, which DFT may not use (5 atoms): 11 s on 4 vCPUs (Intel Xeon).", "Our DFT code, r²SCAN single point, 10 runs: from 3 s (5 atoms, 400 k-points, light settings) to 11 s (10 atoms, 200 k-points, spin-polarised, light settings) on 4 vCPUs (AMD EPYC), summing to 57 s.", "Our DFT code, r²SCAN single point (10 atoms, 288 k-points, spin-polarised, light settings): 13 s on 16 vCPUs (Intel Xeon).", "Our DFT code, r²SCAN relaxation (5 atoms, 512 k-points, 6 steps): 9 s on 4 vCPUs (AMD EPYC).", "Our DFT code, r²SCAN single point with band energies (5 atoms, 512 k-points, bands at 210 k-points): 13 s on 4 vCPUs (AMD EPYC).", "Our DFT code, r²SCAN single point with density of states (5 atoms, 243 k-points, 1,944-point k-mesh for the density of states): 6 s on 4 vCPUs (AMD EPYC).", "Our DFT code, r²SCAN+SOC single point with density of states (5 atoms, 243 k-points, 1,944-point k-mesh for the density of states): 17 s on 16 vCPUs (Intel Xeon).", "Together these used 14 vCPU-minutes."]}}